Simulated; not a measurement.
{"formula": "La2GaN3", "space_group": "C2/c", "property": "point defect", "of": {"defect": "Cr on Ga's site"}, "method": {"name": "HSE06 supercell at one k-point, with the atoms held where r²SCAN left them after a search in PBEsol, and corrected for its size", "program": "VASP 6.6.1, with our DFT code for the band gap and the permittivities, and pydefect 0.10.1 for the correction", "known_error": "Twelve levels of V to Ni in five semiconductors, none an oxide or halide, lay 0.2 eV too near the valence band on average and up to 0.75."}, "notes": ["Charges from +3 to −3 were calculated, in a supercell of 72 atoms whose images lie 10.2 Å apart. There, at one mean-value k-point, away from Γ, VASP relaxed 38 defect structures with PBEsol, and then, with r²SCAN, the best at each charge that the defect held. A relaxation stops, often at its first step in the second functional, once it is predicted to gain under 4 meV more in the first or 8 meV in the second, and that gain is counted. One that runs out of steps may have up to 50 meV left. The size correction (after Kumagai and Oba) uses a static permittivity of 35 to 42 by axis.", "Where Cr has a partly filled d or f shell, its levels are less sure, since its structures and spins come from semilocal functionals, and a hybrid too can misplace such a shell. Much of the conduction-band bottom lies on La, whose 4f levels r²SCAN misplaces, so the defect's levels are less sure than usual.", "Only the nearest neighbours are listed, so longer bonds may be left out.", "The remaining notes are on the crystal's structure and ground state.", "The gap in r²SCAN is typically 20 to 30% too narrow, by our tests."], "caution": "Some of these results are doubtful; see the notes after them.", "values": {"host_band_gap_eV": 2.63, "stable_charges": [3, 2, 1, 0, -1, -2], "transition_levels": [{"charges": "+3/+2", "above_valence_band_eV": 1.06, "below_conduction_band_eV": 1.56}, {"charges": "+2/+1", "above_valence_band_eV": 1.28, "below_conduction_band_eV": 1.35}, {"charges": "+1/0", "above_valence_band_eV": 2.15, "below_conduction_band_eV": 0.48}, {"charges": "0/-1", "above_valence_band_eV": 2.23, "below_conduction_band_eV": 0.4}, {"charges": "-1/-2", "above_valence_band_eV": 2.32, "below_conduction_band_eV": 0.31}]}, "structure": {"cell": {"a": 5.714, "b": 10.932, "c": 11.993, "beta": 93.48}, "sites": [["La", "8f", 0.2391, 0.1053, 0.4252], ["La", "8f", 0.2395, 0.2068, 0.8491], ["Ga", "8f", 0.2308, 0.4985, 0.3372], ["N", "4e", 0, 0.5982, 0.25], ["N", "4e", 0, 0.9926, 0.25], ["N", "8f", 0.1741, 0.3229, 0.3703], ["N", "8f", 0.2176, 0.1005, 0.0286]], "relaxed_in": "r²SCAN", "starting_structure": "a calculated one from the Materials Project"}, "ground_state": {"method": "r²SCAN", "program": "our DFT code", "energy_above_hull_meV_per_atom": 0, "magnetic_order": "none"}, "notes_on_the_results": {"notes": ["VASP then ran HSE06 on seven of the defect's structures and on the perfect cell, with the atoms held. Those are the states that were stable in r²SCAN or might become so, with any other spin that lay lowest in PBEsol but that neither of the two could hold, and the hybrid hasn't tested any other charge. The valence-band top is the perfect cell's highest level, moved by r²SCAN's step from its k-point to the true top, and the gap of 2.6 eV is HSE06's by our DFT code.", "As the Fermi level rises through the gap, the defect's charge goes from +3 to +2, then +1, then 0, then −1, then −2. (+3/+2) lies 1.06 eV above the valence-band top and 1.56 eV below the conduction-band bottom. (+2/+1) lies 1.28 eV above the valence-band top and 1.35 eV below the conduction-band bottom. (+1/0) lies 2.15 eV above the valence-band top and 0.48 eV below the conduction-band bottom. (0/−1) lies 2.23 eV above the valence-band top and 0.40 eV below the conduction-band bottom. (−1/−2) lies 2.32 eV above the valence-band top and 0.31 eV below the conduction-band bottom.", "Counting from the valence-band top, the study from r²SCAN's energies, in the same gap, has (+3/+2) at 1.41 eV; (+2/+1) at 1.55 eV; (+1/0) at 2.23 eV; (0/−2) at 2.36 eV; (−2/−3) at 2.56 eV.", "At a charge of +3, it has 4 N at 1.73 to 1.76 Å, where Ga had 4 N at 1.91 to 1.99 Å. At a charge of +2, with one unpaired electron and 86% of the atoms' spin on one Cr, it has 4 N at 1.77 to 1.81 Å, where Ga had 4 N at 1.91 to 1.99 Å. At a charge of +1, with two unpaired electrons and 90% of the atoms' spin on one Cr, it has 4 N at 1.80 to 1.87 Å, where Ga had 4 N at 1.91 to 1.99 Å. At a charge of 0, with three unpaired electrons and 84% of the atoms' spin on one Cr, it has 4 N at 1.85 to 1.93 Å, where Ga had 4 N at 1.91 to 1.99 Å. At a charge of −1, with four unpaired electrons and 83% of the atoms' spin on one Cr, it has 4 N at 1.96 to 2.00 Å, where Ga had 4 N at 1.91 to 1.99 Å.", "At a charge of +3, HSE06 leaves a force of 0.9 eV/Å, net of any in the perfect cell, on an atom, so that state might gain up to some tenths of an eV by relaxing.", "The charges +2, 0 and −1 are stable by 0.11 eV at most, which is within this method's error, so they may not all be stable. HSE06 often makes so wide a gap too narrow, by a few tenths of an eV or, in the widest, by over 2 eV, so levels may lie further from one edge or both than is given, and one just inside the true gap may be missed."]}, "run_times": {"this_property": ["Our DFT code, r²SCAN single point (24 atoms, 30 k-points): 16 s on 4 vCPUs (AMD EPYC).", "Our DFT code, HSE06 single point with band energies (24 atoms, 30 k-points, bands at 3 k-points): 4.5 min on 16 vCPUs (AMD EPYC).", "Our DFT code, r²SCAN single point with band energies (24 atoms, 75 k-points, bands at 4 k-points): 12 s on 16 vCPUs (AMD EPYC).", "Our DFT code, r²SCAN DFPT Γ-point phonons, permittivity and Born charges with their ground state (24 atoms, 48 k-points, further k-points of its own for the field's response): 1.7 min on 16 vCPUs (AMD EPYC).", "pydefect, finite-size charge corrections, 46 runs: 1 to 3 s each on 4 vCPUs, summing to 98 s.", "Its runs, timed or not, include those on the perfect crystal, and the semilocal search for the defect's structures."]}}